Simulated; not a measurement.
{"step": "SiICH3* → CH3* + SiI*", "face": "TaSi₂(10-12)", "about": "Part of a network of reactions for the thermal atomic layer deposition of TaSi2 on itself. The slab was cut from the crystal at rev-vdW-DF2's lattice (a = 4.800, c = 6.586 Å), and is 7.6 Å thick, with its lowest 52% of atoms held and Si outermost. In rev-vdW-DF2 it had the lowest surface energy of 24 endings of 6 low-index faces that aren't polar, each in its smallest cell, at chemical potentials midway between those of the film's equilibria with its two neighbouring solids. In rev-vdW-DF2's tests of this slab with Cl, CO and an adatom, a finer k-mesh than the energies' moved an energy of adsorption by up to 0.009 eV (0.6%), a wider cell (where the site was the same) by 0.01 eV (0.7%), and more held layers by 0.06 eV (3.8%), where the percentages are of those energies' mean size.", "method": "Plane-wave PAW DFT in our DFT code. rev-vdW-DF2 made the structures and vibrations, from starts that learned potentials proposed, and r²SCAN+rVV10, optB88-vdW and RPBE are single points on those structures. optB88-vdW is close kin to rev-vdW-DF2, so their agreement shows little, and RPBE has no dispersion, so it binds large fragments too weakly. A star marks what is adsorbed. Each fragment is alone in its cell on a clean face, where a film that grows is crowded and rough. Energies are electronic, with no zero-point energy unless they say so. The slab is Ta27Si60, with its lowest 45 atoms held, in a cell of 1.53 nm² by 25 Å, with a dipole correction. Its k-mesh is 2×2 shifted for structures and 3×3 shifted for energies, which are extrapolated from a Gaussian smearing of 0.2 eV. Each energy had a search for lower electronic states. rev-vdW-DF2's also tested for a magnet, and the other methods have spin only where it found one. Wavenumbers are with the slab held still, so by the reduced mass the stretch of a bond to one of its atoms is too low, by up to about half where that atom is much the lighter. Reactants and products are each at their lowest found, and apart, from runs that aren't among those timed here. Atoms count as bonded within 1.22 times the sum of their covalent radii plus 0.1 Å, and hollows of different stacking aren't told apart.", "search": "The learned potential PET-MAD began 18 scans and 40 guesses with the bonds half made, and refined the lowest, which it also tried at 24 other places. Another learned potential climbed from 32 copies of the lowest tops. DFT tried 1 of the lowest paths, and a lower one may exist. Moves between sites and conformers are taken to be faster than the step. One calculator jumped between all these structures, which is the likely cause of any warning on its trajectory's energy.", "known_errors": ["Against 15 barriers of small molecules on Ru, Rh, Ir and NiAl, derived from measurements (three are those of functionals that match molecular beams, one of them RPBE), the mean absolute error was 0.41 eV (46% of the mean size) in rev-vdW-DF2, 0.50 (55%) in r²SCAN+rVV10, 0.35 (39%) in optB88-vdW and 0.16 (18%) in RPBE. On average rev-vdW-DF2 put the 7 from the gas 0.56 eV (77%) too low, the 5 splittings on the surface 0.29 eV (31%) too low and the 3 recombinations 0.28 eV (22%) too high. In rev-vdW-DF2, 29 differences between them of over 0.2 eV (0.87 on average) were 58% off, and 86% had the right sign. So rev-vdW-DF2 missed our pass mark (0.2 eV and 25%, with differences under 50% off and 85% right in sign). RPBE met it. Trends between faces are barely tested. No measured case had a halogen, a precursor or a large ligand, or was on Mo or a silicide.", "A random 162 steps were searched again on PET-MAD alone, about three times as hard and from another seed. In rev-vdW-DF2 its top was over 0.1 eV lower (about 14% of a typical barrier) in 24, and that much higher in 11. Only 10 of the lower ones were converged saddles that lead to the products, and those were at most 0.5 eV lower.", "As a test of the program alone, VASP made r²SCAN+rVV10 single points on the same structures for 1099 steps of smaller fragments without spin. Its barriers differed from our DFT code's by a mean 0.004 eV (0.6% of their mean size), and by at most 0.03."], "outcome": "The top is a saddle that was converged on DFT's forces, with a negative curvature along its mode. DFT relaxations from its two sides gave the structures before and after it. Those could stop at 0.05 eV/Å, so either may be a shelf and no true minimum.", "top_above_the_reactants_eV": {"rev-vdW-DF2": 0.84, "r²SCAN+rVV10": 0.9, "optB88-vdW": 0.9, "RPBE": 1.01, "range": "0.17 eV, 19% of their mean size (0.06 eV without RPBE)"}, "reaction_energy_eV": {"rev-vdW-DF2": -0.42, "r²SCAN+rVV10": -0.56, "optB88-vdW": -0.31, "RPBE": -0.36, "range": "0.25 eV, 61% of their mean size (0.25 eV without RPBE)", "signs": "agree"}, "rates": {"about": "By transition-state theory, at kT/h over the highest in free energy of the top and the two sides, with no tunnelling, diffusion or count of equivalent paths. Where two fragments meet, a constant is per site, and is to be multiplied by both coverages. The adsorbate's atoms vibrate harmonically on a rigid slab, with imaginary modes and those under 50 cm⁻¹ raised to that, which understates the entropy of what is loosely bound.", "°C": [200, 300, 400], "forward": {"rev-vdW-DF2_zero_point_change_to_the_top_eV": -0.05, "rev-vdW-DF2_prefactor_over_the_top_at_300_°C_per_s": "1.0e+12", "log10_rate_constant_per_s": {"rev-vdW-DF2": [3.6, 5.1, 6.1], "r²SCAN+rVV10": [3.0, 4.6, 5.7], "optB88-vdW": [3.0, 4.6, 5.7], "RPBE": [1.8, 3.6, 4.8], "range": [1.8, 1.5, 1.3], "range_without_RPBE": [0.6, 0.5, 0.4]}}, "backward": {"rev-vdW-DF2_zero_point_change_to_the_top_eV": -0.03, "rev-vdW-DF2_prefactor_over_the_top_at_300_°C_per_s": "5.5e+12", "log10_rate_constant_per_s": {"rev-vdW-DF2": [-0.4, 2.0, 3.6], "r²SCAN+rVV10": [-2.5, 0.2, 2.1], "optB88-vdW": [0.2, 2.4, 4.0], "RPBE": [-1.5, 1.0, 2.8], "range": [2.7, 2.2, 1.9], "range_without_RPBE": [2.7, 2.2, 1.9]}}}, "in_rev-vdW-DF2": {"apart": {"SiICH3*": "Si to 1 Si and 1 Ta; I to 1 Si and 1 Ta", "CH3*": "C to 1 Si and 1 Ta; H to 1 Ta", "SiI*": "Si to 2 Si and 2 Ta"}, "along_the_path": {"before": {"eV_against_the_top_on_the_structures_mesh": -0.63, "parting_C1–Si5_Å": 1.91, "bonded": "Si to 1 Si and 2 Ta"}, "top": {"eV_against_the_top_on_the_structures_mesh": 0.0, "parting_C1–Si5_Å": 2.54, "bonded": "C to 1 Ta; Si to 2 Si and 2 Ta"}, "after": {"eV_against_the_top_on_the_structures_mesh": -0.35, "parting_C1–Si5_Å": 3.21, "bonded": "C to 2 Ta; H to 1 Ta; Si to 2 Si and 2 Ta"}}, "at_the_top": {"bonds_to_the_slab_Å": {"C1–Ta(s)": [2.38], "Si5–Si(s)": [2.5, 2.54], "Si5–Ta(s)": [2.57, 2.61]}, "own_bonds_Å": {"C1–H2": 1.11, "C1–H3": 1.1, "C1–H4": 1.1, "Si5–I6": 2.49}, "bader_charge_e": -0.62, "bader_charges_e": {"C1": -0.47, "H2": -0.01, "H3": 0.01, "H4": -0.02, "Si5": 0.3, "I6": -0.43}, "work_function_eV": {"clean": 4.94, "with_it": 4.9}, "d_band_centre_of_the_bonded_atoms_when_clean_eV": 0.59, "largest_move_of_a_slab_atom_Å": 1.05, "wavenumbers_cm-1": "135i 30 48 105 181 190 244 300 354 407 540 677 1168 1355 1366 2756 2898 2995", "structure_Å": "C1 0.00 0.00 1.17; H2 0.19 -1.09 1.03; H3 0.72 0.34 1.92; H4 -1.01 0.05 1.62; Si5 -0.90 2.25 0.43; I6 -1.34 2.84 2.80; Ta(s) 0.51 0.70 -1.05; Ta(s) -2.56 1.81 -1.54; Si(s) -1.65 4.36 -0.68; Si(s) 1.31 3.19 -0.38"}}, "notes_on_the_results": {"doubts": ["The top moves an atom of the slab by 1.05 Å, so it doesn't simply lie on the face as that was cut."]}, "run_times": ["a search for a fragment's poses with the learned potential PET-MAD (93 atoms): 406 s on 16 vCPUs (AMD EPYC).", "a search for a step's saddles with the learned potential PET-MAD (93 atoms): 1,833 s on 16 vCPUs (Intel Xeon).", "rev-vdW-DF2 search for a saddle and its ends in our DFT code, with the learned potential PET-MAD choosing the steps, 2 runs (93 atoms): 779 to 3,112 s each on 16 vCPUs (AMD EPYC, Intel Xeon).", "rev-vdW-DF2 relaxation of a slab in our DFT code (87 atoms): 36 s on 16 vCPUs (AMD EPYC).", "rev-vdW-DF2 single point on a slab in our DFT code, with a search for lower electronic states, 3 runs (87 to 93 atoms): 24 to 328 s each on 16 vCPUs (AMD EPYC).", "r²SCAN+rVV10 single point on a slab in our DFT code, with a search for lower electronic states, 2 runs (87 to 93 atoms): 135 to 334 s each on 16 vCPUs (AMD EPYC).", "optB88-vdW single point on a slab in our DFT code, with a search for lower electronic states, 2 runs (87 to 93 atoms): 43 to 72 s each on 16 vCPUs (AMD EPYC).", "RPBE single point on a slab in our DFT code, with a search for lower electronic states, 2 runs (87 to 93 atoms): 48 to 83 s each on 16 vCPUs (AMD EPYC, Intel Xeon).", "searches for saddles and their ends with a learned potential, and not DFT (93 atoms): 10 s on one shared H100.", "rev-vdW-DF2 force constants of an adsorbate by finite differences in our DFT code (93 atoms): 671 s on 16 vCPUs (AMD EPYC)."]}